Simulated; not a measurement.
{"formula": "La2Zr2O7", "space_group": "Fd-3m", "property": "Bader charges", "method": {"name": "r²SCAN, with Bader's analysis of the density", "program": "our DFT code", "known_error": "In our tests on over 100 crystals, our DFT code's and VASP's mean charges of an element differed by 0.01 e in the median, and by about 0.3 e at most, in perchlorates, where our DFT code's match a calculation with all the electrons."}, "notes": ["A Bader charge is not an oxidation state: in a salt it's usually smaller, and in an alloy it also counts how the atoms share the space.", "Our own script averages the atoms' charges, and gives any maximum of the density on a bond between two like atoms of a non-metal or metalloid to those atoms.", "The remaining notes are on the crystal's structure and ground state.", "The gap in r²SCAN is typically 20 to 30% too narrow, by our tests."], "caution": "The crystal's structure or ground state is in some doubt; see the notes after the results.", "values": {"mean_charges_e": {"La": 2.17, "Zr": 2.68, "O": -1.39}, "mean_basin_volumes_Å3": {"La": 18.2, "Zr": 10.2, "O": 14.5}}, "structure": {"origin_choice": 2, "cell": {"a": 10.814}, "sites": [["La", "16c", 0, 0, 0], ["Zr", "16d", 0.5, 0.5, 0.5], ["O", "8a", 0.125, 0.125, 0.125], ["O", "48f", 0.4184, 0.125, 0.125]], "relaxed_in": "r²SCAN", "starting_structure": "a measured one from the Crystallography Open Database"}, "ground_state": {"method": "r²SCAN", "program": "our DFT code", "energy_above_hull_meV_per_atom": 0, "magnetic_order": "none"}, "notes_on_the_results": {"notes": ["The remaining notes are on the crystal's structure and ground state.", "Learned potentials relaxed some other structures of this formula and put them higher, and DFT didn't calculate them, so one may still be lower."]}, "run_times": {"this_property": ["Our DFT code, r²SCAN single point with Bader charges (22 atoms, 5×5×5 k-mesh): 19 s on 4 vCPUs (AMD EPYC)."]}}